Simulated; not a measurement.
{"material": "amorphous Ge₂₆Si₁₄Te₆₀", "family": "selector and phase-change alloys", "design": {"base": "Te", "second": "Si", "second_percent": 14, "third": "Ge", "third_percent": 26, "fourth": null, "fourth_percent": 0}, "nominal_atomic_percent": {"Ge": 26.0, "Si": 14.0, "Te": 60.0}, "method": "One cell of this glass, which learned potentials quenched from the melt and DFT then relaxed. One cell's values scatter about the glass's. The melts were cooled under a load, which was chosen to bring six trial glasses near their measured densities. So fast a quench leaves more disorder than a real glass has, and the composition may really crystallise or unmix. VASP then calculated the cells in r²SCAN+rVV10 at one k-point, without spin. A cell counts as relaxed if no force is over 0.15 eV/Å. A learned potential proposes how the ions follow a strain or a field, and directions in which it slides are pinned. That can leave one cell's modulus a fifth too high. The moduli are Voigt's averages, an upper bound. Neighbours are counted within 0.4 Å of the sum of their covalent radii but not across four-membered rings, and their means are over the atoms. The mean bond length averages each kind of bond's median. The formation energy is from the elements' crystals and molecules, whose runs had their own cutoff and k-meshes, with no correction. The electrons' responses are plain r²SCAN's. The spectrum is of independent electrons on a finer mesh, with the empty bands raised by HSE06's shift. Tauc's line is fitted where α is 100,000 to 400,000 per cm. The index is at 1550 nm, from that spectrum alone. The index leaves out the defects' absorption, below the Tauc gap or under 0.25 eV in r²SCAN. A nearly gapless cell's index can be a fifth from the others'.", "check_against_measurements": {"summary": "Against measurements on chalcogenide films and glasses, this method's mean error, and its root-mean-square error in a change, were: density 3% low and 4% (32 cases, and 1 with no value); Young's modulus 14% low and 20% (32 cases); index 7% high and 11% (18 cases); dielectric constant κ 4% high and 24% (8 cases, and 2 with no value); Tauc gap 22% low and 29% (27 cases). Over amorphous materials of all sorts, they were 1% high and 2% for 50 bond lengths, and 1% high and 13% for 53 coordination numbers. Between like materials the Tauc gap did no better than predicting no change. There were too few cases to judge dielectric constant κ. No formation energy or thermal conductivity was compared.", "properties": {"density": {"bar": "met", "least_change_taken_as_resolved": "10%"}, "Young's modulus": {"bar": "missed, with an error in a change of 20%, against a bar of 13% and 44% for predicting no change", "least_change_taken_as_resolved": "22%"}, "refractive index": {"bar": "missed, with an error in a change of 11%, against a bar of 3.5% and 22% for predicting no change", "least_change_taken_as_resolved": "13%"}, "mean bond length": {"bar": "missed, with an error in a change of 2.7% among films, against a bar of 2% and 22% for predicting no change", "least_change_taken_as_resolved": "4%"}, "mean coordination number": {"bar": "missed, with an error in a change of 13% (15% among films), against a bar of 10% and 69% for predicting no change", "least_change_taken_as_resolved": "17%"}}, "failed": {"Tauc gap, between like materials": "an error in a change of 29%, against a bar of 9% and 24% for predicting no change"}}, "atoms_in_the_cell": {"Ge": 26, "Si": 14, "Te": 60}, "density_g_per_cm3": 4.92, "youngs_modulus_gpa": 20.011, "mean_coordination": 2.76, "mean_bond_length_angstrom": 2.635, "formation_energy_ev_per_atom": 0.055, "refractive_index": 4.022, "tauc_gap_ev": 0.64, "bulk_modulus_gpa": 17.756, "shear_modulus_gpa": 7.625, "hse06_gap_between_levels_at_gamma_ev": 0.767, "failures": ["It gave no response to a field. Its ε∞ was very uneven or far too large, as a level in the gap can make it, and is left out."], "structure_from_the_learned_potential": {"cubic_cell_side_angstrom": 14.869, "positions_angstrom": {"Ge": [[9.511, 14.582, 5.183], [6.007, 13.576, 9.982], [2.295, 12.166, 7.61], [7.083, 3.415, 0.381], [4.62, 10.65, 5.149], [10.161, 0.307, 12.519], [1.866, 5.693, 1.755], [0.509, 3.674, 1.159], [14.491, 10.826, 14.121], [4.197, 0.43, 9.456], [11.317, 0.221, 9.151], [7.223, 11.329, 12.426], [10.366, 2.667, 9.51], [11.094, 1.816, 1.365], [12.884, 7.496, 0.227], [3.917, 1.485, 0.297], [13.976, 3.786, 12.22], [2.679, 13.535, 3.572], [13.551, 13.522, 6.322], [4.367, 7.4, 3.479], [6.69, 2.556, 4.487], [2.854, 12.656, 14.178], [0.464, 13.103, 14.599], [0.194, 6.129, 8.345], [8.448, 13.54, 1.062], [10.845, 10.683, 13.424]], "Si": [[13.853, 10.007, 6.804], [4.04, 0.666, 7.041], [1.352, 9.185, 14.608], [8.642, 8.381, 11.582], [5.898, 14.233, 6.521], [10.265, 4.61, 5.889], [13.435, 2.934, 6.878], [10.346, 8.528, 6.081], [13.964, 7.762, 12.786], [12.924, 2.628, 4.555], [2.721, 8.22, 7.514], [8.374, 10.547, 3.864], [7.89, 5.004, 11.928], [5.382, 4.525, 1.675]], "Te": [[14.437, 11.9, 8.365], [6.047, 3.339, 8.718], [10.223, 8.088, 13.547], [6.489, 14.613, 4.174], [13.728, 1.123, 8.617], [4.556, 13.893, 0.782], [6.046, 10.796, 2.955], [1.641, 7.57, 12.742], [3.816, 2.859, 10.276], [0.549, 8.037, 6.115], [9.092, 8.468, 2.62], [11.96, 4.785, 7.772], [11.814, 0.492, 3.748], [7.359, 13.953, 12.276], [4.475, 3.034, 6.278], [8.823, 2.613, 6.429], [3.511, 12.143, 11.718], [7.733, 14.626, 8.203], [1.858, 14.866, 5.992], [4.891, 8.205, 6.105], [14.236, 14.852, 12.975], [2.903, 6.116, 8.786], [13.242, 4.46, 14.807], [2.086, 13.924, 10.138], [2.115, 11.028, 4.665], [11.941, 8.792, 8.005], [8.452, 2.021, 2.094], [13.461, 11.258, 4.689], [9.027, 6.354, 10.149], [13.576, 10.098, 11.796], [4.004, 2.618, 2.626], [12.013, 13.6, 11.298], [0.859, 3.852, 7.1], [11.002, 13.232, 7.237], [9.898, 12.456, 3.195], [11.527, 8.465, 3.86], [5.385, 11.882, 7.323], [3.506, 10.329, 0.313], [2.506, 5.628, 4.244], [8.37, 11.037, 14.836], [1.566, 2.065, 14.156], [0.368, 7.914, 1.741], [3.93, 5.936, 0.168], [2.673, 9.905, 9.263], [6.523, 5.696, 3.523], [8.819, 5.069, 14.288], [10.915, 14.24, 0.094], [8.585, 10.322, 6.352], [11.627, 4.635, 3.748], [0.351, 2.53, 3.513], [7.925, 2.647, 10.983], [12.531, 10.348, 0.846], [5.66, 2.266, 13.415], [9.184, 10.631, 10.637], [5.518, 5.784, 11.961], [8.773, 6.574, 6.307], [0.217, 13.611, 2.246], [6.155, 8.569, 12.149], [13.078, 6.131, 11.127], [11.409, 2.833, 12.02]]}}, "structure_relaxed_by_dft": {"cubic_cell_side_angstrom": 14.969, "positions_angstrom": {"Ge": [[9.6, 14.641, 5.283], [5.679, 13.63, 9.936], [2.41, 12.321, 7.566], [7.228, 3.55, 0.446], [4.899, 10.749, 5.253], [10.136, 0.314, 12.685], [1.93, 5.683, 1.67], [0.592, 3.628, 1.086], [14.628, 10.885, 14.141], [3.771, 0.225, 9.4], [11.393, 0.31, 9.406], [7.485, 11.276, 12.431], [10.473, 2.743, 9.793], [11.304, 1.843, 1.47], [13.001, 7.535, 0.193], [4.035, 1.464, 0.384], [14.077, 3.671, 12.339], [2.538, 13.774, 3.614], [13.484, 13.605, 6.561], [4.286, 7.521, 3.457], [6.765, 2.588, 4.554], [2.831, 12.748, 14.341], [0.453, 13.156, 14.783], [0.143, 6.16, 8.307], [8.439, 13.7, 1.093], [11.061, 10.827, 13.425]], "Si": [[13.949, 10.079, 6.909], [3.731, 0.616, 6.987], [1.405, 9.231, 14.599], [8.782, 8.529, 11.458], [5.724, 14.438, 6.532], [10.48, 4.541, 5.862], [13.609, 2.87, 6.928], [10.559, 8.442, 6.069], [14.062, 7.739, 12.833], [13.13, 2.521, 4.59], [2.722, 8.252, 7.51], [8.524, 10.544, 3.778], [7.848, 5.169, 11.89], [5.446, 4.591, 1.691]], "Te": [[14.723, 11.974, 8.439], [6.064, 3.361, 9.028], [10.404, 8.213, 13.37], [6.605, 14.785, 4.248], [13.816, 1.148, 8.777], [4.521, 13.925, 0.929], [6.146, 10.678, 2.924], [1.654, 7.616, 12.721], [3.906, 2.571, 10.52], [0.572, 8.184, 6.082], [9.311, 8.463, 2.572], [12.121, 4.753, 7.763], [11.909, 0.413, 3.834], [6.702, 13.766, 12.375], [4.534, 2.959, 6.416], [9.028, 2.543, 6.399], [2.873, 12.246, 11.786], [7.192, 0.35, 8.487], [1.508, 0.135, 5.919], [4.888, 8.213, 6.098], [14.203, 0.019, 13.284], [2.857, 6.167, 8.828], [13.438, 4.506, 14.873], [1.633, 14.454, 10.683], [2.333, 11.272, 4.947], [12.055, 8.799, 8.095], [8.695, 2.311, 2.217], [13.322, 11.398, 4.906], [9.179, 6.41, 10.123], [13.71, 10.091, 11.803], [4.05, 2.696, 2.687], [12.114, 13.75, 11.618], [0.917, 3.847, 7.202], [10.909, 13.377, 7.616], [9.936, 12.551, 3.142], [11.735, 8.334, 3.835], [5.826, 12.033, 7.381], [3.573, 10.358, 0.189], [2.449, 5.649, 4.211], [8.554, 11.219, 14.86], [1.706, 2.027, 14.206], [0.44, 7.939, 1.632], [4.049, 6.02, 0.133], [2.912, 10.081, 9.108], [6.483, 5.868, 3.535], [8.59, 5.488, 14.305], [10.918, 14.405, 0.166], [8.842, 10.306, 6.273], [11.968, 4.609, 3.791], [0.417, 2.337, 3.385], [8.07, 2.693, 11.229], [12.626, 10.359, 0.753], [5.92, 2.147, 13.674], [9.352, 10.828, 10.541], [5.51, 5.788, 11.319], [8.96, 6.504, 6.232], [0.141, 13.137, 2.376], [6.303, 8.866, 12.081], [13.31, 6.002, 11.152], [11.419, 2.785, 12.327]]}}, "run_times": ["melt and quench on a learned NEP in LAMMPS, and an anneal on PET-MAD-S 1.6, 6 runs (100 atoms): 813 to 1,019 s each on 4 vCPUs (AMD EPYC).", "r²SCAN+rVV10 relaxation in VASP, 6 runs (100 atoms): 563 to 2,220 s each on 16 vCPUs (AMD EPYC, Intel Xeon).", "r²SCAN response to a field in VASP, 3 runs (100 atoms): 2,262 to 3,234 s each on 16 vCPUs (AMD EPYC, Intel Xeon).", "r²SCAN+rVV10 force constants in VASP, 3 runs (100 atoms): 664 to 1,184 s each on 16 vCPUs (AMD EPYC).", "r²SCAN+rVV10 elastic constants in VASP, 6 runs (100 atoms): 836 to 1,252 s each on 16 vCPUs (AMD EPYC, Intel Xeon).", "HSE06 levels in VASP, 4 runs (100 atoms): 110 to 237 s each on 16 vCPUs (AMD EPYC, Intel Xeon).", "r²SCAN optical spectrum in VASP, 4 runs (100 atoms): 447 to 585 s each on 16 vCPUs (AMD EPYC).", "r²SCAN response to a field in VASP, with no result: 95 s on 16 vCPUs (AMD EPYC)."]}